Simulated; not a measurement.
{"film": "amorphous In–W oxide (In:W = 14:1)", "defect": "one added H", "series": "Added H atoms in amorphous In–W oxide (In:W = 14:1), from site to site", "method": "Plane-wave PAW DFT in our DFT code, at the one k-point (¼, ¼, ¼) and at the film's own fixed lattice. r²SCAN found the structures, with the middle of a smooth cutoff at 330 eV in the searches and then at 540 eV. HSE06, DD-PBE0 and HISS are single points at those structures, at 510 eV. DD-PBE0 has 1/ε∞ = 0.24 of exact exchange, by the film's calculated ε∞, and HISS is a double range-separated hybrid. An even number of electrons was relaxed without spin, and then tested for a lower magnetic state in r²SCAN, but in the hybrids' single points only at saddles with a narrow gap, and where W has about a fifth or more of r²SCAN's highest filled level. \"HSE06, relaxed\" is no single point, but has each structure converged again in HSE06. At each charge DFT relaxed starting structures about the site, and for a full shell that stayed there a learned potential proposed more. The lowest form at the site was taken, which needn't be the lowest in the cell. Where hops were searched, it then settled, step by step, into any lower minimum that it reaches with its electrons kept, either over less than 0.2 eV or, if that minimum is no hop away, by a way no higher than its lowest hop. Values are for the settled form unless they say otherwise. No search was made for single electrons on one or two W ions, which r²SCAN may not hold. H was searched throughout one sphere, of radius 3.5 Å about an O, so its forms lie at different places. At +1 it's a hydroxyl. At −1 it was searched as H⁻ on metal, and separately as a hydroxyl beside two electrons that metals trap within 4.2 Å of the H, and a level takes the lower of those in each method unless it says otherwise. That second search mostly began by drawing two metals together as the O between them made way, or by making room for a lone pair on any Sn, Sb or Ge. It had no learned potential, hops or settling, so how fast its form arises is unknown, and charge 0 wasn't started from it. A formation energy has the Fermi level at the conduction edge, counts O from ½O₂ and H from ½H₂ at rest, and has Kumagai and Oba's correction for a charge's images. A level (q/q′) is the Fermi level at which those charges tie. Levels are counted from the same method's conduction edge in the perfect cell, with its atoms at rest, so a negative one is in the gap and a positive one in the band. That edge is at Γ, from a 2×2×2 mesh. Electrons that spread over more than a quarter of the atoms are the band's, and give no value. Atoms' shares and charges, lengths and harmonic wavenumbers are r²SCAN's. A free energy adds the ideal gas and three modes for each atom that comes or goes, and no other change in the film's vibrations or edges. To see whether the glass itself had relaxed, each full shell's form was undone, with any missing O put back in the best of up to 25 holes. A form one hop away wasn't, and may include such a gain. It's the end of one of the lowest few hops, and others may end lower. A metal counts as bonded to O and to H within 2.65 and 2.45 Å for In and 2.55 and 2.25 Å for W. A bond to O is broken or made if it passes that by 0.15 Å on both sides. Coordinates are in Å from the O, the vacant site, the H or the middle of two H.", "film's_making": "The film is modelled by 6 cubic and periodic cells of 156 atoms, with no surface and no hydrogen of their own. They're fully oxidised (In at +3, W at +6), so no cation dopes them, and they have no carriers. A learned potential cooled each from a melt, at 30 K/ps from 1,900 to 700 K, at no pressure. Its cations began mixed at random, and cells so small can't show whether they would separate. 1 more of this film's cells was dropped for beginning to crystallise. r²SCAN relaxed the cells to zero pressure, though a cube keeps a shear stress, mostly of 1 to 2 GPa, and aged them: it put a vacancy (neutral, and +2) or a proton at each O, or a hydride beside each metal atom, relaxed, undid that and relaxed again, and kept forms that were over 0.04 eV lower with no O–O or metal–metal bond. A wider search can still find lower ones. A sputtered or ALD film isn't made so, and its structure may differ.", "known_errors": "A random sample of defects was repeated, across some tens of amorphous oxides of In or Sn with various other cations. At the same structures, 34 r²SCAN levels differed in VASP by 0.03 eV, and 70 formation energies by 0.05 (root mean squares; 2 and 4% of the gap). From each method's conduction edge, 136 levels lay on average 0.53 eV higher in r²SCAN than in the RPA with G₀W₀'s edge, and 0.38 higher in HSE06 (20 and 14% of G₀W₀'s gap). DD-PBE0's and HISS's differed from the RPA's by 2 and 4% of it (root mean squares), though their gaps are 19 and 23% wider. None of those was a one-electron level, or that of a hydroxyl's own search. At 16 sites in ten oxides with other cations than In, Ga and Zn, about 50% more starts were added to r²SCAN's search for a hydroxyl at −1. Fourteen kept their energy within 0.05 eV. One came out 0.09 eV higher, and one 0.74 lower, which lowers its level by about a third of r²SCAN's gap. The following tests are of the same methods in amorphous In–Ga–Zn oxides. At 34 sites r²SCAN's search was repeated with twice the effort and another seed. Of their 60 forms, 49 kept their energy within 0.05 eV. Seven came out lower, by up to 0.4 eV (about 30% of r²SCAN's gap), and four higher, by up to 0.75. Forms in five compositions were relaxed again in cells eight times as large, in r²SCAN at the lower cutoff and with no new search. Some bare vacancies then gave their electrons to the band, and fell by 0.4 to 1.5 eV (30% of r²SCAN's gap or more), so the small cell can hold forms that a film wouldn't. They were all three neutral ones whose filled level lay within 0.3 eV of the conduction edge, three of 13 from there to 0.7, and seven of nine at +1 within 0.6, but none of 13 deeper forms. With electrons kept at the defect, 39 levels moved by 0.05 eV (root mean square; 4% of that gap), and 81 formation energies by 0.06, but 20 others, in which more than five atoms move over 0.5 Å, by 0.18 (15%). Those tests were made before the hydroxyl was searched at −1. With about twice the starts its energy stayed within 0.05 eV at 17 of 24 sites, fell at six, by up to 0.3 eV (about 25% of r²SCAN's gap), and rose at one, by 0.4. A site then also starts from the whole cell's other minima, which lowered about one in eight, by a median of 0.3 eV and up to 1.2. Others may be missed by as much. In cells eight times as large, 20 forms with two electrons trapped beside one H were relaxed again too. Five of the nine whose filled level lay over r²SCAN's conduction edge or within 0.3 eV of it gave them to the band, but none of 11 deeper ones. With their electrons kept, their levels moved by 0.05 eV (root mean square; 3% of r²SCAN's gap). With the hydroxyl, 13 r²SCAN levels differed in VASP by 0.02 eV (2% of the gap), and 11 lay on average 0.57 eV over the RPA's, HSE06's 0.36 over, DD-PBE0's 0.04 under and HISS's 0.06 over (19, 12, 1 and 2% of G₀W₀'s gap). The correction for images puts its whole charge at the H, which by a model of two point charges lowers its level by about 0.02 eV.", "lab_check": "Nothing that this method gives for defects in this film has been checked against measurements. Against six measured amorphous oxides with Sn or Mg, HSE06's gaps were on average 31% too narrow, and HISS's and DD-PBE0's 12 and 15% off (root mean squares). What follows is of the same method in oxides of In, Ga and Zn alone. We found no measured thermodynamic level or formation energy of this defect in an amorphous film, so those and their trends with composition are unchecked. r²SCAN and HSE06 make H a shallow donor in crystalline ZnO, In₂O₃ and β-Ga₂O₃, as H or muonium is observed to be, while DD-PBE0 and HISS put its (+1/−1) level 0.3 eV under β-Ga₂O₃'s conduction edge. In dense amorphous InGaZnO₄ each method makes the lowest H⁺ stabler than the lowest H⁻ up to the conduction edge, in all eight cells, and in HSE06 no neutral atom was stable at any of 58 sites, as measured carriers and muons imply. A hydroxyl beside two trapped electrons, which was searched after that check, is stabler than the cell's lowest H⁺ at the edge in one of them in DD-PBE0 and HISS, and in none in r²SCAN or HSE06. With no bar set, H⁻'s filled level there (at the 50 or so sites where it stood out from the valence band) was on average 27% shallower in HSE06 than a measured state that grows with H but may be OH's, and 3 to 6% deeper in HISS and DD-PBE0. Five of hydrogen's harmonic wavenumbers in crystalline ZnO and In₂O₃ were 5.3% from measured ones in r²SCAN (root mean square, with the stretches' anharmonicity taken out), which just misses our bar of 5%. HSE06's gap of amorphous InGaZnO₄ is 21% under measured ones, and DD-PBE0's and HISS's are 8 to 9% over.", "cell": {"atoms": "In56 W4 O96", "side_Å": 12.72, "film's_density_g/cm³": 7.04}, "site": "cell 6, site 130, an O that was chosen at random, apart from its cell's others", "cell's_gap_eV": {"r²SCAN": 1.16, "HSE06": 2.12, "DD-PBE0": 2.72, "HISS": 3.06, "HSE06, relaxed": 2.18}, "calculated_static_permittivity_in_the_correction": 18.3, "charges": [{"charge": "+1", "starting_structures": "58, of which 10 went to another place or bonding", "hydrogen_is": "a hydroxyl", "hydrogen": [{"nearest_O_Å": 0.997, "next_O_Å": 1.59, "between_those_O_Å": 2.56, "nearest_O's_metals": "In at 2.09 Å (5 O), In at 2.12 Å (6 O)", "Bader_charge_e": 0.6}], "from_the_chosen_site_Å": 2.9, "film's_change": {"furthest_move": "O by 0.90 Å", "move_over_0.5_Å": "3 O and 1 In", "bonds_broken": "4 In–O", "bonds_made": "2 In–O"}, "atoms_within_3.5_Å_xyz": "H 0.00 0.00 0.00; O -0.23 0.97 0.06; O 0.28 -1.47 -0.52; In -2.20 0.71 -0.58; In 2.10 -1.20 0.53; In 0.50 -0.59 -2.50; In 1.48 2.20 0.23; O -2.28 -1.22 0.71; O -1.51 -0.05 -2.38; O 1.01 -1.29 2.31; O 2.78 0.60 -0.20; In -1.05 -1.38 2.55; In -1.29 -2.81 -0.20; O 1.65 1.76 2.40; O -1.27 0.66 3.14", "H's_wavenumbers_cm⁻¹": [3030, 1313, 883], "formation_energy_eV": {"r²SCAN": -1.02, "HSE06": -0.95, "HSE06, relaxed": -0.87}, "of_which_the_images'_correction_in_r²SCAN_eV": 0.06, "a_lower_form_one_hop_away": {"hop": "the proton moves to another O", "barrier_in_r²SCAN_eV": 0.65, "formation_energy_eV": {"r²SCAN": -1.06, "HSE06": -0.96, "DD-PBE0": -0.68, "HISS": -0.63, "HSE06, relaxed": -0.89}}, "to_add_for_a_free_energy_eV": {"for its H, against 0.05 bar of H₂": {"100 °C": 0.44}}}, {"charge": "0", "searched_without": "any start from the hydroxyl beside trapped electrons, which with one electron may be a form too, and the lowest", "starting_structures": "2, of which 2 gave electrons to the conduction band", "no_form": "r²SCAN found none here, and the hybrids weren't tried."}, {"charge": "−1", "searched_as": "H⁻ on metal", "starting_structures": "45, of which 5 went to another place or bonding and 18 gave electrons to the conduction band", "hydrogen_is": "H on metal", "hydrogen": [{"nearest_O_Å": 2.487, "its_metals": "In at 1.84 Å (5 O), In at 1.88 Å (4 O)", "Bader_charge_e": -0.42}], "from_the_chosen_site_Å": 2.75, "film's_change": {"furthest_move": "O by 1.04 Å", "move_over_0.5_Å": "4 O", "bonds_broken": "2 In–O", "bonds_made": "3 In–O"}, "atoms_within_3.5_Å_xyz": "H 0.00 0.00 0.00; In -0.11 1.32 1.28; In 1.37 0.05 -1.29; O -0.22 0.85 -2.33; O 1.22 -0.10 2.18; O 1.11 -2.00 -1.14; O -2.18 1.36 0.45; O -1.50 -1.76 1.69; O 2.70 1.10 0.00; In -2.35 0.97 -1.64; O 0.41 3.02 -0.26; O -2.39 -1.21 -1.57; In 0.42 -2.01 2.52; In -0.75 -2.73 -1.73; In -2.86 -0.14 1.95", "H's_wavenumbers_cm⁻¹": [1588, 981, 779], "highest_filled_Kohn–Sham_level_with_over_8%_on_H,_where_near_or_over_the_valence_edge_eV": {"r²SCAN": -0.99, "HSE06": -1.77, "DD-PBE0": -2.38, "HISS": -2.58}, "formation_energy_eV": {"r²SCAN": 1.9, "HSE06": 1.9, "DD-PBE0": 1.61, "HISS": 1.61}, "of_which_the_images'_correction_in_r²SCAN_eV": 0.06, "to_add_for_a_free_energy_eV": {"for its H, against 0.05 bar of H₂": {"100 °C": 0.32}}}, {"charge": "−1", "searched_as": "a hydroxyl beside two trapped electrons", "starting_structures": "97, of which 69 gave electrons to the conduction band, 6 trapped their charge elsewhere in the film and 10 went to another place or bonding", "hydrogen_is": "a hydroxyl", "hydrogen": [{"nearest_O_Å": 0.995, "next_O_Å": 1.67, "between_those_O_Å": 2.65, "nearest_O's_metals": "In at 2.19 Å (5 O), In at 2.23 Å (6 O), In at 2.25 Å (6 O)", "Bader_charge_e": 0.61}], "trapped_electrons": {"of_the_highest_filled_level": "In with 3 O has 25% (and gains 0.81 e), In with 5 O has 8% (and gains 0.22 e)", "closest_of_those_metals": "In–In at 3.03 Å, against 3.44 in the perfect film"}, "from_the_chosen_site_Å": 3.25, "film's_change": {"furthest_move": "O by 2.32 Å", "move_over_0.5_Å": "5 O", "bonds_broken": "4 In–O", "bonds_made": "4 In–O"}, "atoms_within_3.5_Å_xyz": "H 0.00 0.00 0.00; O -0.27 0.86 -0.42; O 0.67 -1.30 0.80; O -1.39 0.44 1.94; In -1.39 -1.78 1.22; In 2.02 -1.38 -0.78; In -0.42 2.28 1.24; In 1.73 0.06 2.16; O 0.47 -1.68 -2.15; In -1.89 0.64 -1.94; O -2.26 -1.50 -0.73; In 1.22 1.95 -1.71; O 2.67 0.40 -1.63; O -0.17 1.27 -3.05", "H's_wavenumbers_cm⁻¹": [3059, 1111, 1045], "trapped_electrons'_Kohn–Sham_level_eV": {"r²SCAN": -0.16, "HSE06": -0.6, "DD-PBE0": -1.18, "HISS": -1.04, "HSE06, relaxed": -0.76}, "formation_energy_eV": {"r²SCAN": 1.46, "HSE06": 1.21, "DD-PBE0": 0.94, "HISS": 0.97, "HSE06, relaxed": 1.24}, "of_which_the_images'_correction_in_r²SCAN_eV": 0.04, "to_add_for_a_free_energy_eV": {"for its H, against 0.05 bar of H₂": {"100 °C": 0.44}}, "relaxed_at_+1,_in_r²SCAN_at_the_lower_cutoff": {"over_the_form_given_at_+1_eV": 1.71, "film's_furthest_atom_from_its_first_place_Å": 2.1}}], "level_(+1/−1)_from_the_conduction_edge_eV": {"r²SCAN": 1.24, "HSE06": 1.08, "DD-PBE0": 0.81, "HISS": 0.81, "HSE06, relaxed": 1.05}, "that_level_with_each_form_at_−1_eV": {"searched as H⁻ on metal": {"r²SCAN": 1.46, "HSE06": 1.43, "DD-PBE0": 1.14, "HISS": 1.13}, "searched as a hydroxyl beside two trapped electrons": {"r²SCAN": 1.24, "HSE06": 1.08, "DD-PBE0": 0.81, "HISS": 0.81, "HSE06, relaxed": 1.05}}, "that_level_with_the_lower_forms_one_hop_away_eV": {"r²SCAN": 1.26, "HSE06": 1.09, "DD-PBE0": 0.81, "HISS": 0.8, "HSE06, relaxed": 1.07}, "stable_charge_at_the_conduction_edge,_before_any_hop": {"r²SCAN": "+1", "HSE06": "+1", "DD-PBE0": "+1", "HISS": "+1", "HSE06, relaxed": "+1"}, "those_methods_agree_on_it": true, "notes": ["In the first form at −1, relaxing in HSE06 led to another structure, with a move of 0.6 Å, so that has no value.", "HSE06's relaxation of the perfect film moved an atom by 0.7 Å, so its formation energies may include a change of the film's own.", "In the second form at −1, in r²SCAN, the highest filled level lies over the conduction edge or within 0.3 eV of it, so in a larger cell the band may take its electrons."], "note_on_the_runs": "A run of rough relaxations has up to four, with the time of all and the steps of the longest.", "run_times": ["rough r²SCAN relaxations of a search, in our DFT code, 59 runs (156 to 157 atoms): 62 to 1,797 s each on 4 vCPUs (AMD EPYC, Intel Xeon).", "relaxations with a learned potential, and not DFT, 2 runs (157 atoms): 8 s each on one shared H100.", "r²SCAN relaxation and single point, in our DFT code, 5 runs (156 to 157 atoms): 319 to 478 s each on 8 vCPUs (AMD EPYC, Intel Xeon).", "single points in HSE06, DD-PBE0, HISS, with the search for lower states, in our DFT code, 4 runs (156 to 157 atoms): 46 to 73 s each on one H100.", "HSE06 relaxation and single point, in our DFT code, 4 runs (156 to 157 atoms): 23 to 36 s each on one H100.", "r²SCAN force constants by finite differences, in our DFT code, 3 runs (157 atoms): 252 to 448 s each on 8 vCPUs (AMD EPYC).", "the molecule H₂ in each method, in our DFT code (2 atoms): 312 s on 8 vCPUs (Intel Xeon).", "single points in r²SCAN, HSE06, DD-PBE0, HISS, with the search for lower states, in our DFT code (156 atoms): 118 s on one H100.", "single points in HSE06, with the search for lower states, in our DFT code (156 atoms): 45 s on one H100."]}